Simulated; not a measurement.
{"formula": "C10H9ClO3", "space_group": "P-1", "property": "band gap", "method": {"name": "HSE06, without phonons or spin–orbit coupling, but for the values that name the coupling", "program": "dft", "known_error": ""}, "notes": ["Coordinates of k are in the reciprocal axes of the conventional cell."], "values": {"band_gap_eV": 3.05, "gap_type": "direct", "valence_top_at": "zone-boundary point k = (0.5, −0.5, 0)", "conduction_bottom_at": "zone-boundary point k = (0.5, −0.5, 0)", "least_direct_gap_eV": 3.05, "band_gap_with_spin_orbit_eV": 3.05}, "structure": {"cell": {"a": 4.951, "b": 7.838, "c": 11.799, "alpha": 99.82, "beta": 88.74, "gamma": 101.4}, "sites": [["C", "2i", 0.0073, 0.0586, 0.3263], ["C", "2i", 0.0563, 0.7789, 0.6665], ["C", "2i", 0.1357, 0.1051, 0.748], ["C", "2i", 0.2193, 0.0391, 0.4047], ["C", "2i", 0.2462, 0.7205, 0.7346], ["C", "2i", 0.3231, 0.7975, 0.8487], ["C", "2i", 0.3515, 0.5696, 0.6848], ["C", "2i", 0.3889, 0.4132, 0.1421], ["C", "2i", 0.4624, 0.4936, 0.2542], ["C", "2i", 0.5016, 0.7312, 0.91], ["H", "2i", 0.0439, 0.3213, 0.4027], ["H", "2i", 0.1603, 0.217, 0.7032], ["H", "2i", 0.2301, 0.9051, 0.8911], ["H", "2i", 0.2448, 0.4636, 0.095], ["H", "2i", 0.3349, 0.0928, 0.779], ["H", "2i", 0.3334, 0.3856, 0.5502], ["H", "2i", 0.374, 0.6048, 0.2946], ["H", "2i", 0.4182, 0.8718, 0.4485], ["H", "2i", 0.4428, 0.2089, 0.002], ["O", "2i", 0.2697, 0.8785, 0.3924], ["O", "2i", 0.2669, 0.4947, 0.5769], ["O", "2i", 0.3452, 0.1607, 0.4782], ["Cl", "2i", 0.0591, 0.829, 0.1244]], "relaxed_in": "r²SCAN+rVV10", "starting_structure": "a measured one from the Crystallography Open Database"}, "ground_state": {"method": "r²SCAN+rVV10", "program": "dft", "energy_above_hull_meV_per_atom": 209, "band_gap_eV": 2.34, "magnetic_order": "none"}, "notes_on_the_results": {"notes": ["The valence bands are as high at a point near k = (−0.49, 0.29, 0.25), to within 0.01 eV.", "Spin–orbit coupling doesn't change the gap in r²SCAN on this structure, and so is taken not to change HSE06's.", "The remaining notes are on the crystal's structure and ground state.", "Its volume ends 5% smaller than in the measured structure from which it began. The calculation leaves out thermal and zero-point expansion."]}, "run_times": {"this_property": ["HSE06 single point with band energies (46 atoms, 30 k-points, bands at 7 k-points): 27 s on 32 vCPUs (AMD EPYC).", "r²SCAN single point, 2 runs (46 atoms): 8 s (24 k-points) and 19 s (112 k-points) on 16 vCPUs (AMD EPYC).", "r²SCAN single point with band energies, 2 runs (46 atoms, 24 k-points): 12 s (bands at 47 k-points) and 20 s (bands at 109 k-points) on 16 vCPUs (AMD EPYC).", "r²SCAN+SOC single point with band energies (46 atoms, 24 k-points, with a search for the band edges over many further k-points): 22 s on 16 vCPUs (AMD EPYC).", "Together these used 36 vCPU-minutes.", "Of these, the runs added for a study of the band edges with spin–orbit coupling (methods run: r²SCAN, r²SCAN+SOC) used 22 vCPU-minutes.", "A calculation may also rest on runs that weren't added for it."]}}